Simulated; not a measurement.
{"formula": "Sc4SnBiN2", "space_group": "P-6m2", "property": "Mössbauer parameters", "of": {"nucleus": "119Sn"}, "method": {"name": "r²SCAN", "program": "dft", "known_error": "In our tests its isomer shifts missed 27 measured ones by 0.12 mm/s on average, and its splittings were typically a quarter off, and too large for tin(II)."}, "notes": ["The parameters are for atoms at rest. Velocities are for the γ ray of 23.87 keV. The splitting has the sign of eQVzz, for the excited level's tabulated quadrupole moment Q of −132 mb (Stone, IAEA, INDC(NDS)-0833, 2021).", "The isomer shift is against CaSnO₃ or SnO₂, from the density at the nucleus by a straight line that is fitted to the measured shifts of 27 sites. How well it ranks similar crystals hasn't been tested.", "Spin–orbit coupling is left out, which can move the gradients at and beside Sn and Bi. In our tests it moved some heavy elements' by next to nothing, and Bi's in Bi₂Se₃ by over half."], "values": {"sites": {"Sn": {"isomer_shift_mm_per_s": 2.14, "quadrupole_splitting_mm_per_s": 2.83, "Vzz_1e21_V_per_m2": -34.1, "asymmetry": 0, "Vzz_axis": "along c"}}}, "structure": {"cell": {"a": 3.342, "c": 14.329}, "sites": [["Sc", "2g", 0, 0, 0.3296], ["Sc", "2h", "1/3", "2/3", 0.1676], ["Sn", "1a", 0, 0, 0], ["Bi", "1d", "1/3", "2/3", 0.5], ["N", "2i", "2/3", "1/3", 0.2506]], "relaxed_in": "r²SCAN", "starting_structure": "a calculated one from the Open Quantum Materials Database"}, "ground_state": {"method": "r²SCAN", "program": "dft", "energy_above_hull_meV_per_atom": 137, "magnetic_order": "none"}, "notes_on_the_results": {"notes": ["By Löwdin's projections, Sn's valence shell holds 1.50 s and 2.98 p electrons, of which the p orbital along the axis of Vzz holds 1.32 electrons, and the two across it 0.83 each on average. These counts move charge from anions to cations, so they compare only between sites with like neighbours, and to about 0.03 electron. In our tests such counts followed large changes of a gradient, but not always those of about 10%. In a few test crystals an s electron was worth about +3.6 mm/s of shift, and a p electron −0.4."]}, "run_times": {"this_property": ["r²SCAN single point with electric field gradients (8 atoms, 3,456 k-points): 19 s on 16 vCPUs (Intel Xeon).", "r²SCAN single point with electric field gradients (8 atoms, 1,805 k-points): 37 s on 4 vCPUs (Intel Xeon).", "r²SCAN single point (8 atoms, 900 k-points): 43 s on 4 vCPUs (Intel Xeon).", "Together these used 10 vCPU-minutes."]}}